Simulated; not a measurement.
{"formula": "C12H14CaN8", "space_group": "P2_1/c", "property": "spin–orbit splittings at the band edges", "method": {"name": "r²SCAN with spin–orbit coupling", "program": "dft", "known_error": "In our tests on 11 semiconductors with no atom heavier than tellurium, r²SCAN's split-off energies were typically 5% under the measured ones (in Carrier and Wei, arXiv:cond-mat/0403409), while its gaps are usually too narrow, and its spin splittings have had only one test against measurement (Sakano et al., arXiv:1205.3005)."}, "notes": ["The bands, and so the gap, were made self-consistent with spin–orbit coupling, with no atom moved.", "The crystal has an inversion, which with time reversal keeps every level twofold, so no band's spins are split.", "Coordinates of k are in the reciprocal axes of the conventional cell.", "The remaining notes are on the crystal's structure and ground state.", "The gap in r²SCAN+rVV10 is typically 20 to 30% too narrow, by our tests."], "values": {"r²SCAN_gap_without_the_coupling_eV": 4.35, "r²SCAN_gap_with_the_coupling_eV": 4.35, "valence_top_at": "Γ", "conduction_bottom_at": "near k = (0.17, 0, 0.42)", "valence_spin_splitting_meV": 0, "valence_spin_splitting_coefficient_α_eV_Å": 0, "conduction_spin_splitting_meV": 0, "conduction_spin_splitting_coefficient_α_eV_Å": 0}, "structure": {"cell": {"a": 8.862, "b": 8.554, "c": 10.191, "beta": 114.61}, "sites": [["Ca", "2a", 0, 0, 0], ["C", "4e", 0.0912, 0.2216, 0.7619], ["C", "4e", 0.1972, 0.0658, 0.3729], ["C", "4e", 0.2081, 0.1784, 0.4734], ["C", "4e", 0.2797, 0.6949, 0.1713], ["C", "4e", 0.3627, 0.6623, 0.5402], ["C", "4e", 0.4308, 0.6371, 0.1881], ["N", "4e", 0.1222, 0.1301, 0.2374], ["N", "4e", 0.14, 0.1849, 0.9019], ["N", "4e", 0.2387, 0.6791, 0.5791], ["N", "4e", 0.4815, 0.7297, 0.1044], ["H", "4e", 0.032, 0.1384, 0.6758], ["H", "4e", 0.1968, 0.654, 0.2171], ["H", "4e", 0.2385, 0.5544, 0.889], ["H", "4e", 0.2581, 0.1704, 0.5895], ["H", "4e", 0.3696, 0.574, 0.4674], ["H", "4e", 0.4154, 0.2101, 0.4143], ["H", "4e", 0.5057, 0.5407, 0.249]], "relaxed_in": "r²SCAN+rVV10", "starting_structure": "a measured one from the Crystallography Open Database"}, "ground_state": {"method": "r²SCAN+rVV10", "program": "dft", "energy_above_hull_meV_per_atom": 163, "magnetic_order": "none"}, "notes_on_the_results": {"notes": ["Without the coupling, neither edge is a threefold level that lies clear of the other bands, so no split-off energy is given."]}, "run_times": {"this_property": ["r²SCAN single point, 2 runs (70 atoms): 9 s (16 k-points) and 18 s (60 k-points) on 16 vCPUs (AMD EPYC).", "r²SCAN single point with band energies, 3 runs (70 atoms, 16 k-points): from 14 s (bands at 15 k-points) to 35 s (bands at 59 k-points) on 16 vCPUs (AMD EPYC), summing to 63 s.", "r²SCAN+SOC single point with band energies (70 atoms, 16 k-points, with a search for the band edges over many further k-points): 52 s on 16 vCPUs (AMD EPYC).", "Together these used 38 vCPU-minutes."]}}